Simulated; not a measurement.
{"formula": "Ti4NiRh3", "space_group": "P4/mmm", "property": "optical response and colour of a metal", "method": {"name": "r²SCAN", "program": "dft", "known_error": "In our tests on 21 metals, its reflectance near 633 nm missed the measured one by 4 percentage points in the median, but by 19 to 28 in copper, TiN and AuAl₂, and in an earlier test by 38 in VN."}, "notes": ["The spectrum is that of independent particles, without local fields or spin–orbit coupling. The free electrons' damping isn't calculated, but taken as 0.1 eV. The transitions between bands are smeared by 0.1 eV, and their lifetimes, which would smooth peaks and dips, are left out.", "A reflectance is a flat surface's at normal incidence, and the colour is that of its mirror reflection in daylight. They and ε are means over polarisations. The film is free-standing and has that mean ε, and the sunlight is AM1.5G. The sphere is far smaller than the wavelength, and a value for a range is a mean over photon energy. The dip is the lowest clear local minimum from 390 to 750 nm, and its place is only rough.", "The lowest plasmon is taken as the first energy at which ε₁ rises through zero with an ε₂ under 2, or under 5 if that zero is sharp. The strongest peak of energy loss can lie far higher. Over 8 eV ε₁ often grazes zero, so the plasmon can be many eV wide, and another zero could have counted. Its energy hasn't been tested against measurement."], "values": {"unscreened_plasma_energy_of_free_electrons_eV": 4.81, "polarisation_of_plasmon_and_onset": "none, as they are those of the mean ε", "lowest_plasmon_eV": 11.87, "interband_onset_eV": null, "reflectance_percent": {"450 nm": 48, "550 nm": 41, "633 nm": 47, "650 nm": 49}, "permittivity_at_633_nm": {"ε1": 0.48, "ε2": 14}, "dip_in_reflectance": {"wavelength_nm": 560, "reflectance_percent": 41}, "interband_ε2": {"0.5 eV": 63, "0.75 eV": 35, "1 eV": 28, "1.25 eV": 28, "1.5 eV": 24, "2 eV": 14, "3 eV": 21, "5 eV": 12}, "colour_CIELAB": {"L*": 71, "a*": 5, "b*": -6, "C*": 7}, "sunlight_absorbed_by_an_opaque_piece_percent": 42, "daylight_through_a_10_nm_film_percent": 31, "width_of_hyperbolic_range_eV": 0.0, "absorption_of_a_small_sphere_in_water_um2_per_um3": {"400 to 700 nm": 11, "700 to 1350 nm": 5.8}, "mean_interband_ε2_from_800_to_2500_nm": 33}, "structure": {"cell": {"a": 2.965, "c": 13.084}, "sites": [["Ti", "2g", 0, 0, 0.1162], ["Ti", "2g", 0, 0, 0.3716], ["Ni", "1c", 0.5, 0.5, 0], ["Rh", "1d", 0.5, 0.5, 0.5], ["Rh", "2h", 0.5, 0.5, 0.2419]], "relaxed_in": "r²SCAN", "starting_structure": "a calculated one from the Alexandria database"}, "ground_state": {"method": "r²SCAN", "program": "dft", "energy_above_hull_meV_per_atom": 43, "magnetic_order": "none"}, "notes_on_the_results": {"notes": ["The free electrons' plasma energy is 4.81 eV (4.8 across c and 4.9 along c). The mean ε₁ first rises through zero at 1.94 eV, but with an ε₂ of 15 that is too damped to count as a plasmon. The lowest zero that is sharp, or has little loss, is the plasmon at 11.87 eV.", "Up to 8 eV, the mean ε₂ of the transitions between bands has a local peak of 24 at 3.4 eV. It is already over 1 at 0.3 eV, the lowest energy that is looked at, so no onset is given. A clear window, in which it stays under 1 just above the plasmon, is looked for only where the plasmon lies under 5 eV.", "At 633 nm, by axis, ε is 0.42 + 17i across c and 0.59 + 9.3i along c. Depending on the polarisation, it reflects 50% across c and 40% along c, a contrast of 11 points by the unrounded values.", "Between 0.5 and 5 eV, a small sphere of it in water absorbs with its most prominent peak at 1.96 eV, where its cross-section for each volume is 14 μm² per μm³ and ε is 0.62 + 9.3i. By 5 eV that cross-section has risen further, to 37. The sphere's plasmon needs ε₁ near −3.5 and a small ε₂.", "From 3.54 eV to 3.73 eV, ε₁ is negative for one polarisation and positive for another, and that is the widest of several such stretches. But to count as hyperbolic it has to be larger in size than ε₂ in both, and no such range is 0.05 eV wide. Within that stretch it comes nearest at 3.64 eV, where ε is −0.92 + 21i across c and 1.1 + 26i along c."]}, "run_times": {"this_property": ["r²SCAN single point with independent-particle optics (8 atoms, 512 k-points, 128-point k-mesh for the optics, 137 bands, k·p interpolation between the k-points): 81 s on 4 vCPUs (AMD EPYC)."]}}